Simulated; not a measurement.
{"formula": "K3NaZn2Sn2", "space_group": "Pm", "property": "Bader charges", "method": {"name": "r²SCAN, with Bader's analysis of the density", "program": "our DFT code", "known_error": "In our tests on over 100 crystals, our DFT code's and VASP's mean charges of an element differed by 0.01 e in the median, and by about 0.3 e at most, in perchlorates, where our DFT code's match a calculation with all the electrons."}, "notes": ["A Bader charge is not an oxidation state: in a salt it's usually smaller, and in an alloy it also counts how the atoms share the space.", "Our own script averages the atoms' charges, and gives any maximum of the density on a bond between two like atoms of a non-metal or metalloid to those atoms.", "The values leave out spin–orbit coupling."], "caution": "The crystal's structure or ground state is in some doubt; see the notes after the results.", "structure": {"cell": {"a": 6.477, "b": 6.103, "c": 6.967, "beta": 104.71}, "sites": [["K", "1a", 0, 0, 0], ["K", "1a", 0.3664, 0, 0.6759], ["K", "1b", 0.0906, 0.5, 0.3643], ["Na", "1b", 0.7366, 0.5, 0.6912], ["Zn", "2c", 0.5476, 0.2452, 0.1957], ["Sn", "1a", 0.8012, 0, 0.454], ["Sn", "1b", 0.325, 0.5, 0.9241]], "relaxed_in": "r²SCAN", "starting_structure": "a calculated one from the Open Quantum Materials Database"}, "values": {"mean_charges_e": {"K": 0.73, "Na": 0.78, "Zn": -0.25, "Sn": -1.23}, "mean_basin_volumes_Å3": {"K": 25.0, "Na": 13.7, "Zn": 31.7, "Sn": 57.1}}, "ground_state": {"method": "r²SCAN", "program": "our DFT code", "energy_above_hull_meV_per_atom": 21, "magnetic_order": "none"}, "notes_on_the_results": {"notes": ["The remaining notes are on the crystal's structure and ground state.", "In r²SCAN, a gap as narrow as this crystal's is often half the real one, or less."]}, "run_times": {"this_property": ["Our DFT code, r²SCAN single point with Bader charges (8 atoms, 150 k-points): 44 s on 4 vCPUs (Intel Xeon)."]}}